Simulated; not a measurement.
{"formula": "Li4Sr3Si2N6", "space_group": "C2/m", "property": "surface energy and band edges", "of": {"face": "(1 1 0)", "termination": "half a plane of Sr, with N at 0.78 Å beneath it as cut"}, "method": {"name": "r²SCAN on a slab, with HSE06 for the band edges that are marked so", "program": "dft", "known_error": "In our tests on ten faces, ionisation energies were on average 0.4 eV off in HSE06 and 0.8 in r²SCAN, and up to 1.1 and 1.7 too low (MgO), and seven faces' affinities 0.3 and 0.4 eV off on average, and up to 0.9 and 1.2; the surface energy is untested."}, "notes": ["The band edges are the crystal's own, and leave out the face's states in the gap.", "The cut leaves half of one plane on each side, and a face that ends in a whole plane can have very different values.", "The cut breaks 19.8 Sr–N (2.62 to 3.04 Å) and 5.7 Li–N (2.02 Å) bonds per nm², for the two new faces together.", "The slab is bare and stoichiometric. A learned potential (PET-OMat) chose its cut and starting positions, from which r²SCAN relaxed it, with its middle held. A reconstruction may have been missed.", "The remaining notes are on the crystal's structure and ground state.", "The gap in r²SCAN is typically 20 to 30% too narrow, by our tests."], "caution": "Some of these results are doubtful; see the notes after them.", "structure": {"cell": {"a": 6.116, "b": 9.649, "c": 6.193, "beta": 89.73}, "sites": [["Li", "8j", 0.1382, 0.324, 0.1206], ["Sr", "2a", 0, 0, 0], ["Sr", "4h", 0, 0.1919, 0.5], ["Si", "4i", 0.39, 0, 0.3277], ["N", "4i", 0.3185, 0, 0.6212], ["N", "8j", 0.1991, 0.3499, 0.7956]], "relaxed_in": "r²SCAN", "starting_structure": "a calculated one from the Materials Project", "slab": {"atoms": 90, "thickness_A": 15.5, "surface_cell": {"a": 6.19, "b": 11.42, "gamma": 90.1}}}, "values": {"surface_energy_J_per_m2": 1.15, "ionisation_energy_eV": 1.92, "electron_affinity_eV": -0.62, "ionisation_energy_hse06_eV": 2.25, "electron_affinity_hse06_eV": -0.97, "gap_at_face_eV": 0.62, "empty_surface_states_below_conduction_bottom_eV": 1.92, "tensile_surface_stress_averaged_over_directions_N_per_m": 1.5, "outer_atoms_move_out_from_slab_middle_A": {"Sr": -0.26}}, "ground_state": {"method": "r²SCAN", "program": "dft", "energy_above_hull_meV_per_atom": 0, "magnetic_order": "none"}, "notes_on_the_results": {"notes": ["Relaxing moves Li atoms by up to 1.2 Å, so the values are of a face that has rearranged, and may no longer end as it was cut.", "The lowest of the face's empty states lies only 1.30 eV under the vacuum level, and so may reach well outside the face."]}, "run_times": {"this_property": ["The learned potential PET-OMat, first guess at the structure, which DFT may not use (15 atoms): 8 s on 4 vCPUs (Intel Xeon).", "The learned potential PET-OMat, screening and relaxations of candidate slabs, 3 runs (at most 128 atoms): from 95 s (1 face) to 19 min (16 faces) on 16 vCPUs (AMD EPYC), summing to 23 min.", "r²SCAN relaxation in a fixed cell (45 atoms, 6 k-points, cell with vacuum, 7 steps): 22 s on 16 vCPUs (Intel Xeon).", "r²SCAN relaxation in a fixed cell (60 atoms, 6 k-points, cell with vacuum, 7 steps): 47 s on 4 vCPUs (Intel Xeon 6975P-C).", "r²SCAN single point, 4 runs: from 16 s (30 atoms, 90 k-points) to 93 s (60 atoms, 15 k-points, cell with vacuum) on 4 vCPUs, summing to 3.5 min.", "r²SCAN relaxation in a fixed cell, 4 runs (cell with vacuum): from 26 s (75 atoms, 6 k-points, 5 steps) to 51 s (90 atoms, 8 k-points, 5 steps) on 16 vCPUs (AMD EPYC), summing to 2.7 min.", "r²SCAN single point, 14 runs: from 11 s (30 atoms, 105 k-points) to 2.0 min (45 atoms, 90 k-points, cell with vacuum) on 16 vCPUs (AMD EPYC), summing to 8.3 min.", "r²SCAN single point, 2 runs (15 atoms): 9 s (4×4×4 k-mesh) and 11 s (80 k-points) on 4 vCPUs (AMD EPYC).", "r²SCAN single point with band energies, 3 runs (cell with vacuum): from 57 s (75 atoms, 12 k-points, bands at 29 k-points) to 77 s (90 atoms, 15 k-points, bands at 17 k-points) on 16 vCPUs (AMD EPYC), summing to 3.4 min.", "r²SCAN single point with band energies, 2 runs (15 atoms, bands at 1 k-point): 6 s (48 k-points) and 8 s (45 k-points) on 4 vCPUs (AMD EPYC).", "HSE06 single point with band energies (15 atoms, 48 k-points, bands at 1 k-point): 11 s on 16 vCPUs (AMD EPYC).", "HSE06 single point, 3 runs (6 k-points, cell with vacuum): from 51 s (45 atoms) to 93 s (60 atoms) on 16 vCPUs (AMD EPYC), summing to 3.8 min.", "Together these used 11 vCPU-hours.", "These runs were for 5 cuts of its faces together."]}}